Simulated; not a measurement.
{"formula": "ScSeS", "space_group": "C2/m", "property": "refractive index and optical absorption", "method": {"name": "r²SCAN by independent particles, moved to HSE06's gap, without excitons, local fields, phonons or spin–orbit coupling", "program": "dft", "known_error": "In our tests on 54 crystals with direct gaps over 1.2 eV, it missed the refractive index measured below the gap by 3% on average, while Abbe numbers were about a quarter too high, and absorption near the edge was often only half the measured."}, "notes": ["Local fields, which are strong in a molecule or a molecular ion, would lower the index most along its bonds, and can halve the birefringence.", "Coordinates of k are in the reciprocal axes of the conventional cell."], "caution": "Some of these results are doubtful; see the notes after them.", "values": {"refractive_index_at_long_wavelengths": 2.8, "electronic_permittivity": 7.83, "refractive_index_at_589_nm": 3.41, "refractive_index_at_589_nm_by_polarisation": {"at 10° from a": 3.05, "along b": 3.18, "nearly perpendicular to the ab plane": 3.93}, "birefringence_at_long_wavelengths": 0.414, "birefringence_at_589_nm": 0.888, "abbe_number": null, "onset_of_direct_absorption_at_1_per_μm_eV": 1.93, "onset_above_band_gap_eV": 1.03, "onset_of_direct_absorption_at_10_per_μm_eV": 2.35, "direct_absorption_at_589_nm_per_μm": 4.9, "efficiency_of_an_ideal_solar_cell_0.5_μm_thick_by_direct_absorption_percent": 8.8}, "structure": {"cell": {"a": 13.991, "b": 3.818, "c": 5.153, "beta": 98.12}, "sites": [["Sc", "4i", 0.1779, 0, 0.222], ["Se", "4i", 0.4622, 0, 0.7792], ["S", "4i", 0.1944, 0, 0.729]], "relaxed_in": "r²SCAN", "starting_structure": "a calculated one from the Alexandria database"}, "ground_state": {"method": "r²SCAN", "program": "dft", "energy_above_hull_meV_per_atom": 63, "magnetic_order": "none"}, "notes_on_the_results": {"notes": ["Every transition is moved up by 0.67 eV, which makes the least direct gap 1.79 eV, as in HSE06. The band gap in HSE06 is 0.90 eV, and without phonons nothing is absorbed between the two.", "The transition across r²SCAN's least direct gap, at the zone-boundary point k = (1, 0, 0), is weak: its Kane energy 2|p|²/m is 0.03 eV, as a mean over polarisations. The first transition at that point whose mean Kane energy is 1 eV or more lies 0.80 eV higher.", "Some polarisation reaches 1 per μm at 1.91 eV, and at 2.04 eV all of them do, a spread of 0.14 eV. The first polarisation lies at 26° from a and the last along b, 90° apart.", "Up to 9 eV, the mean ε₂, smoothed, has peaks of 7.3 at 3.4 eV and 10 at 5.3 eV.", "Light of 589 nm lies above the direct gap, so the index there is the real part of a complex one, which we haven't tested and which can change fast with the wavelength. The mean index rises by 0.2850 from 656 to 486 nm, for an Abbe number of 8.5, which doesn't count, since the crystal absorbs at or near those wavelengths.", "Sunlight (AM1.5G) offers 52.1 mA/cm² above the band gap of 0.90 eV, of which a film 500 nm thick on a mirror, with no reflection at its front, absorbs 16.4 by direct transitions. With only the radiative loss of a perfect absorber with that gap, a film's efficiency would be 8.8%. With so indirect a gap a real film also absorbs with a phonon's help, as silicon does, and could be far more efficient.", "The onsets share the error of HSE06's gap. In our tests on 27 semiconductors to which it gave under 1 eV, HSE06 missed the measured gap by 0.2 eV on average.", "The remaining notes are on the crystal's structure and ground state.", "In r²SCAN, a gap as narrow as this crystal's is often half the real one, or less."]}, "run_times": {"this_property": ["HSE06 single point with band energies (6 atoms, 120 k-points, bands at 8 k-points): 26 s on 16 vCPUs (AMD EPYC).", "r²SCAN single point with independent-particle optics, 2 runs (6 atoms, 240 k-points): 12 s (1 k-point for the optics, 20 empty bands) and 3.3 min (37 empty bands) on 4 vCPUs (AMD EPYC).", "Together these used 21 vCPU-minutes."]}}